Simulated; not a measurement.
{"material": "AlN with Ca on 25% of the cation sites and Si on 25% of the cation sites, stress-free", "series": ["AlN with 12 X on cation sites and 12 Si on cation sites, in a cell of 48 formula units, stress-free: the element X changes", "AlN with 12 Ca on cation sites and 12 X on cation sites, in a cell of 48 formula units, stress-free: the element X changes", "AlN with n Ca on cation sites and n Si on cation sites, in a cell of 48 formula units, stress-free: the number n changes"], "method": "Plane-wave PAW DFT in our DFT code, with static nuclei, in a neutral periodic cell of 48 formula units, Al24Ca12Si12N48. Structures were searched with the learned potential PET-MAD, which also proposed the steps, and relaxed on r²SCAN+rVV10's forces at the k-point (¼, ¼, ¼). Values in r²SCAN, PBEsol and LDA are each relaxed again in that functional, on its own lattice, and HSE06's are single points on the r²SCAN+rVV10 structures. Energies, gaps and charges are taken on four k-points that include Γ, after a search for lower electronic states, which also tries spin in the main method, and in the others if the gap is narrow. A gap is between the last filled and the first empty level there, a defect's included. The smooth cutoff is centred at 570 eV, or 510 eV in HSE06. The cell's size and c/a are free, and it keeps its hexagonal shape. The cations are in one fixed quasi-random arrangement. Coordinations are Hoppe's effective ones, with their weighted bond lengths. The dopants' and vacancies' sites aren't searched again in the reversed state, so it can differ in energy. Uniform reversal is a climbing elastic band on which the columns of atoms along c are held in step. The atoms are otherwise free. A barrier is its top over the starting state. That top wasn't tested for a second unstable direction, so a lower way may lie beside it. The polarisation is half the charge that a reversal moves along c, by Berry phases. Those phases, and the images' and the reversed state's energies, are at (¼, ¼, ¼). The steepest slope is the field along c at which the band's own path would run downhill throughout. Nothing is relaxed in a field, so it only estimates the intrinsic coercive field. Real films switch by nuclei and moving walls, at lower fields. The free path holds no atoms, and its barrier depends on the cell's size. It was searched with PET-MAD, on which its way between the saddles rests. The other methods have only the saddle that is highest in the main one.", "known_errors": ["The checks against measurements give mean differences, for r²SCAN+rVV10 unless another method is named. Our marks were set beforehand. A value's is in brackets, and changes between compositions or stresses have to be within 50% of their size, with 80% going the right way.", "The polarisation, against the remanent one of AlScN, AlBN, AlYN, AlGdN, GaScN and ZnMgO films: 7% off on 15 values (mark 10%); the changes are 37% off; 6 of 6 go the right way. This met our marks.", "The steepest slope of a uniform reversal's energy against its polarisation, in stress-free cells, against alloy films' coercive fields: 4.0 times as large on 9 values (mark 50%). This missed our marks. In clamped AlScN it's 6 times. Films switch by nuclei and moving walls.", "That slope's relative changes, against those of coercive fields: the changes are 39% off; 12 of 14 go the right way. This met our marks.", "Barriers have no measured values. Other dopants weren't checked, nor the effects of vacancies.", "VASP's r²SCAN+rVV10 differs by 1% on 6 barriers (of 228 meV per formula unit on average).", "In undoped crystals, on 24 barriers (of 409 meV per formula unit on average), the differences from the RPA are 3% for r²SCAN+rVV10, 4% for r²SCAN, 8% for PBEsol, 4% for LDA and 2% for HSE06.", "The free path is searched twice, the second time harder, and the lower sound one is kept. ", "Our DFT code warns that the Berry phases' mesh is coarse, but 2×2×4 k-points changed 7 polarisations by 0.2% at most.", "Another quasi-random arrangement of the dopants changed 12 uniform barriers by 4% on average, and 19 meV per formula unit at most."], "doubts": ["Some of these results are doubtful; see the notes after them."], "starting_state": {"r²SCAN+rVV10": {"a_A": 3.238, "c_A": 5.075, "c_over_a": 1.567, "mean_u": 0.389, "least_and_most_buckling_of_a_column_A": [0.14, 0.84], "volume_per_cation_site_A3": 23.04, "by_element": {"Al": {"coordination": 3.8, "bond_A": 1.899, "bader_charge_e": 2.49}, "Ca": {"coordination": 4.1, "bond_A": 2.286, "bader_charge_e": 1.44}, "Si": {"coordination": 3.6, "bond_A": 1.757, "bader_charge_e": 3.11}, "N": {"coordination": 2.9, "bond_A": 1.847, "bader_charge_e": -2.38}}}, "gap_eV": {"r²SCAN+rVV10": 2.59, "HSE06": 3.36}}, "uniform_reversal": {"by the layered hexagonal structure": {"motion": "Each buckled layer flattens, and buckles the other way.", "barrier_meV_per_formula_unit": {"r²SCAN+rVV10": 320.8, "r²SCAN": 327.0, "PBEsol": 272.2, "LDA": 270.5, "HSE06": 318.5}, "polarisation_uC_per_cm2": {"r²SCAN+rVV10": 120.2, "r²SCAN": 119.9, "PBEsol": 119.6, "LDA": 121.4}, "steepest_slope_as_a_field_there_and_back_MV_per_cm": {"r²SCAN+rVV10": [48.8, 38.3], "r²SCAN": [49.7, 39.5], "PBEsol": [42.9, 31.5], "LDA": [43.2, 31.8]}, "reversed_state's_energy_meV_per_formula_unit": {"r²SCAN+rVV10": 10.8, "r²SCAN": 11.9, "PBEsol": 7.9, "LDA": 6.4}, "r²SCAN+rVV10": {"anions'_mean_travel_against_the_cations_A": 1.138, "effective_charge_of_an_anion_over_that_travel_e": -3.04, "images": {"charge_switched_uC_per_cm2": [0.0, 2.8, 9.7, 19.8, 36.6, 59.8, 87.2, 116.0, 155.4, 189.6, 212.0, 225.7, 234.1, 237.4, 240.4], "energy_meV_per_formula_unit": [0.0, 5.2, 47.4, 117.5, 192.0, 260.7, 306.0, 320.5, 296.8, 239.4, 161.2, 87.5, 48.7, 34.4, 10.8], "largest_force_left_eV_per_A": 0.05}}, "top": {"r²SCAN+rVV10": {"a_A": 3.405, "c_A": 4.462, "c_over_a": 1.31, "mean_u": 0.4993, "least_and_most_buckling_of_a_column_A": [-0.14, 0.05], "volume_per_cation_site_A3": 22.4, "by_element": {"Al": {"coordination": 3.9, "bond_A": 1.927, "bader_charge_e": 2.5}, "Ca": {"coordination": 4.6, "bond_A": 2.29, "bader_charge_e": 1.43}, "Si": {"coordination": 3.6, "bond_A": 1.776, "bader_charge_e": 3.08}, "N": {"coordination": 3.1, "bond_A": 1.878, "bader_charge_e": -2.37}}}, "gap_eV": {"r²SCAN+rVV10": 2.34, "HSE06": 3.06}}}}, "lowest_free_path_found": {"search": "PET-MAD relaxed 10 paths, towards 1 reversed state. The one that was kept, by its r²SCAN+rVV10 top, began as the route by the layered hexagonal structure, taken by single columns. It has 9 high summits in PET-MAD, of which r²SCAN+rVV10 refined 1.", "barrier_meV_per_formula_unit": {"r²SCAN+rVV10": 27.0, "r²SCAN": 25.2, "PBEsol": 26.6, "LDA": 28.0, "HSE06": 23.9}, "PET-MAD": {"deepest_well_on_the_way_under_both_polar_states_meV_per_formula_unit": 30}, "r²SCAN+rVV10": {"barrier_eV_per_cell": 1.3, "barrier_over_the_lowest_uniform_one": 0.08, "columns_at_the_top": {"under a fifth of the way": 3, "on their way": 1, "over four fifths of the way": 20}}, "top": {"r²SCAN+rVV10": {"a_A": 3.254, "c_A": 5.063, "c_over_a": 1.556, "mean_u": 0.5871, "least_and_most_buckling_of_a_column_A": [-0.87, 0.5], "volume_per_cation_site_A3": 23.21, "by_element": {"Al": {"coordination": 3.8, "bond_A": 1.893, "bader_charge_e": 2.49}, "Ca": {"coordination": 4.2, "bond_A": 2.311, "bader_charge_e": 1.45}, "Si": {"coordination": 3.7, "bond_A": 1.759, "bader_charge_e": 3.12}, "N": {"coordination": 3.0, "bond_A": 1.847, "bader_charge_e": -2.38}}}, "gap_eV": {"r²SCAN+rVV10": 2.69, "HSE06": 3.45}}}, "changes": {"from": "AlN, stress-free", "the barrier to uniform reversal by the layered hexagonal structure, in meV per formula unit": {"r²SCAN+rVV10": 94.6, "r²SCAN": 92.2, "PBEsol": 77.7, "LDA": 76.4, "HSE06": 94.9, "methods_agree_on_the_sign": "yes"}, "the barrier on the lowest free path found, in meV per formula unit": {"r²SCAN+rVV10": -68.0, "r²SCAN": -66.2, "PBEsol": -65.9, "LDA": -68.0, "HSE06": -68.1, "methods_agree_on_the_sign": "yes"}, "the polarisation that reverses by the layered hexagonal structure, in μC/cm²": {"r²SCAN+rVV10": -14.8, "r²SCAN": -14.8, "PBEsol": -14.2, "LDA": -14.6, "methods_agree_on_the_sign": "yes"}}, "r²SCAN+rVV10_structure_at_the_top_by_the_layered_hexagonal_structure": {"cell_A": [[10.215, 0.0, 0.0], [0.0, 11.795, 0.0], [0.0, 0.0, 8.923]], "fractional_positions": {"Al": "0.9898 0.9897 0.9868; 0.1520 0.2489 0.9774; 0.9924 0.9872 0.4516; 0.1476 0.2476 0.4567; 0.9884 0.1574 0.7235; 0.1400 0.3992 0.7158; 0.9798 0.6518 0.2685; 0.9836 0.4920 0.4922; 0.9860 0.6651 0.6726; 0.3511 0.1973 0.2144; 0.5171 0.4207 0.2246; 0.5240 0.2646 0.4916; 0.5146 0.9579 0.2263; 0.5154 0.9108 0.7275; 0.8357 0.2623 0.9512; 0.6848 0.0010 0.4656; 0.8375 0.2502 0.4914; 0.6813 0.1640 0.7088; 0.8275 0.4209 0.7083; 0.6755 0.5058 0.9655; 0.8247 0.9166 0.1962; 0.6689 0.5141 0.4882; 0.8144 0.7582 0.4670; 0.6731 0.6853 0.7330", "Ca": "0.9816 0.1623 0.2153; 0.1495 0.4281 0.2205; 0.1888 0.9019 0.2162; 0.1635 0.9100 0.7197; 0.3312 0.0084 0.9754; 0.3432 0.0198 0.4747; 0.3391 0.1884 0.7286; 0.5136 0.4316 0.7217; 0.3228 0.4845 0.9672; 0.3476 0.6526 0.6910; 0.6531 0.0173 0.9704; 0.8535 0.7357 0.9757", "Si": "0.9971 0.4945 0.9413; 0.1697 0.7310 0.9718; 0.1860 0.7607 0.4734; 0.5207 0.2695 0.9581; 0.4903 0.7439 0.0277; 0.3333 0.6435 0.2737; 0.3268 0.4133 0.4880; 0.5140 0.7615 0.4273; 0.6699 0.1875 0.2360; 0.8191 0.4245 0.2382; 0.6679 0.6572 0.2210; 0.8304 0.9194 0.7397", "N": "0.9885 0.9755 0.2088; 0.1768 0.2407 0.2066; 0.9915 0.1568 0.4800; 0.1368 0.4065 0.4758; 0.9680 0.9990 0.7194; 0.1355 0.2432 0.7248; 0.9868 0.1595 0.9579; 0.1240 0.4039 0.9488; 0.9526 0.5035 0.2131; 0.1631 0.6935 0.2893; 0.9427 0.6452 0.4721; 0.1528 0.9038 0.4641; 0.9880 0.5015 0.7183; 0.1489 0.7214 0.6545; 0.0471 0.6352 0.9684; 0.1362 0.8695 0.9700; 0.3673 0.0421 0.2281; 0.5248 0.2602 0.2379; 0.3365 0.2556 0.4612; 0.5159 0.4243 0.4750; 0.3720 0.9958 0.7275; 0.5399 0.2520 0.7155; 0.3613 0.2207 0.9816; 0.5314 0.4143 0.0017; 0.3538 0.4980 0.2704; 0.5000 0.7071 0.2289; 0.3549 0.7156 0.4521; 0.5384 0.9033 0.4215; 0.3055 0.4592 0.6801; 0.5239 0.7606 0.7293; 0.3273 0.6838 0.0102; 0.5021 0.8859 0.0313; 0.6833 0.0361 0.2282; 0.8044 0.2806 0.2249; 0.6767 0.1683 0.4694; 0.8225 0.4130 0.4842; 0.6795 0.9954 0.7025; 0.8340 0.2552 0.7183; 0.6688 0.2030 0.9757; 0.8394 0.4310 0.9604; 0.6784 0.5075 0.2341; 0.8131 0.7440 0.2296; 0.6519 0.6749 0.4510; 0.8328 0.9136 0.4641; 0.6962 0.5316 0.7183; 0.8325 0.7663 0.7087; 0.6367 0.6597 0.0002; 0.8321 0.9192 0.9664"}}, "notes_on_the_results": {"doubts": ["In PET-MAD the free path passes through a structure 30 meV per formula unit below both polar states. The barrier that is given counts from the start, and the climb out of that structure is larger."]}, "run_times": ["one route's r²SCAN+rVV10 relaxations and elastic bands in our DFT code, with starts and steps from PET-MAD (96 atoms): 1,671 s on 8 vCPUs (AMD EPYC).", "a search for paths with PET-MAD, and its r²SCAN+rVV10 saddles in our DFT code, 2 runs (96 atoms): 2,131 to 4,231 s each on 16 vCPUs (AMD EPYC).", "r²SCAN+rVV10 single points in our DFT code, with a search for lower electronic states and Bader charges (96 atoms): 274 s on 16 vCPUs (AMD EPYC).", "the phases, bands and saddle relaxed again in r²SCAN, in our DFT code, with steps from PET-MAD (96 atoms): 482 s on 8 vCPUs (AMD EPYC).", "r²SCAN single points in our DFT code, with a search for lower electronic states (96 atoms): 62 s on 16 vCPUs (AMD EPYC).", "the phases, bands and saddle relaxed again in PBEsol, in our DFT code, with steps from PET-MAD (96 atoms): 553 s on 8 vCPUs (AMD EPYC).", "PBEsol single points in our DFT code, with a search for lower electronic states (96 atoms): 44 s on 16 vCPUs (AMD EPYC).", "the phases, bands and saddle relaxed again in LDA, in our DFT code, with steps from PET-MAD (96 atoms): 591 s on 8 vCPUs (AMD EPYC).", "LDA single points in our DFT code, with a search for lower electronic states (96 atoms): 43 s on 16 vCPUs (AMD EPYC).", "HSE06 single points in our DFT code, with a search for lower electronic states (96 atoms): 45 s on one H200.", "r²SCAN+rVV10 single points in our DFT code, with a search for lower electronic states and Berry phases (96 atoms): 115 s on 16 vCPUs (AMD EPYC).", "r²SCAN single points in our DFT code, with a search for lower electronic states and Berry phases (96 atoms): 93 s on 16 vCPUs (AMD EPYC).", "PBEsol single points in our DFT code, with a search for lower electronic states and Berry phases (96 atoms): 92 s on 16 vCPUs (AMD EPYC).", "LDA single points in our DFT code, with a search for lower electronic states and Berry phases (96 atoms): 60 s on 16 vCPUs (AMD EPYC)."]}